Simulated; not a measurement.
{"formula": "K3Ac2NpSe6", "space_group": "C2/m", "property": "relaxed structure and formation energy", "method": {"name": "r²SCAN+rVV10", "program": "dft", "known_error": "On compounds of Pa to Cm in our tests, with or without rVV10, it missed over 50 measured formation enthalpies by 0.07 to 0.08 eV per atom and 147 volumes by 2.2% on average."}, "notes": ["A learned potential took the relaxation's first steps, and DFT finished it. No distortion of lower symmetry was looked for, except any that an order of spins or orbitals brings, so the crystal may be unstable against one.", "The values with spin–orbit coupling rest on a further run, with no atom moved and the spins started along c. All the others leave it out. With Pa to Cm we haven't tested the coupling's effect on the formation energy against measurement, and it can differ much between functionals and between programs.", "The hull is built from a list of measured and predicted phases of these elements, in the same method. Most of those were relaxed by a learned potential and then loosely by DFT, which in a few left the potential's cell as it was.", "In our tests the cohesive energies of Th to Cm missed by up to 1 eV per atom.", "A label such as K1 counts that element's sites, in the structure's order.", "The formation energy is relative to bcc K, fcc Ac, α-Np and trigonal Se.", "Our list of phases has no other structure of this formula, so none was compared.", "A partly filled 5f shell has several states in r²SCAN, and a calculation can end in one that is up to 0.1 eV per atom above the lowest, with another gap and another ranking of the magnetic orders.", "The moments on neptunium are the spins alone, without the orbital moment, which opposes the spin and is usually as large or larger. The real moments on neptunium, and their order, may be quite different, or they may vanish.", "Actinium and neptunium have no stable isotopes, so this crystal is radioactive.", "With spin–orbit coupling a gap in r²SCAN+rVV10 is usually too narrow, so it needn't be nearer the real one than the gap without.", "r²SCAN+rVV10 can choose the wrong magnetic order, or give one to a crystal that really has none."], "caution": "Some of these results are doubtful; see the notes after them.", "values": {"formation_energy_eV_per_atom": -1.994, "energy_above_hull_meV_per_atom": 6, "cohesive_energy_eV_per_atom": 4.62, "band_gap_eV": 1.47, "gap_is_direct": false, "least_direct_gap_eV": 1.48, "density_g_per_cm3": 5.41, "volume_Å3_per_atom": 32.78, "magnetic_order": "antiferromagnetic", "kind_of_order_is_decided_in_this_method": null, "net_moment_μB_per_formula_unit": 0.0, "formation_energy_with_spin_orbit_eV_per_atom": -1.974, "band_gap_with_spin_orbit_eV": 1.22, "dimensions_of_bonding": 3, "is_polar": false, "nearest_neighbours_Å": {"Np–Se": 2.99, "Ac–Se": 3.11, "K–Se": 3.31}, "neighbours": {"K1": "6 Se (4 at 3.31 and 2 at 3.43 Å) [KSe₆ octahedron, angles 81 to 99°]", "K2": "6 Se (2 at 3.31, 2 at 3.32 and 2 at 3.40 Å) [KSe₆ octahedron, angles 81 to 97°]", "Ac": "6 Se at 3.11 Å [AcSe₆ octahedron, angles 84 to 94°]", "Np": "6 Se at 2.99 Å [NpSe₆ octahedron]", "Se1": "1 Np at 2.99 Å, 2 Ac at 3.11 Å and 3 K (2 at 3.32 and 1 at 3.43 Å)", "Se2": "1 Np at 2.99 Å, 2 Ac at 3.11 Å and 3 K (2 at 3.31 and 1 at 3.40 Å)"}, "lowest_mixture_of_other_formulas": [{"formula": "KAcSe2", "space_group": "R-3m", "share_of_atoms": 0.667, "formation_energy_eV_per_atom": -2.096, "structure_is_by_analogy": true}, {"formula": "KNpSe2", "space_group": "R-3m", "share_of_atoms": 0.333, "formation_energy_eV_per_atom": -1.807, "structure_is_from": "Alexandria"}], "energy_above_that_mixture_meV_per_atom": 6}, "structure": {"cell": {"a": 7.748, "b": 13.42, "c": 7.997, "beta": 108.92}, "sites": [["K", "2a", 0, 0, 0], ["K", "4g", 0, 0.3321, 0], ["Ac", "4h", 0, 0.1668, 0.5], ["Np", "2d", 0, 0.5, 0.5], ["Se", "4i", 0.2522, 0, 0.7184], ["Se", "8j", 0.2335, 0.3392, 0.7192]], "relaxed_in": "r²SCAN+rVV10", "before_relaxation": {"source": "a calculated one from the Alexandria database", "space_group": "C2/m", "cell": {"a": 7.791, "b": 13.498, "c": 8.12, "beta": 108.7}, "sites": [["K", "2a", 0, 0, 0], ["K", "4g", 0, 0.3328, 0], ["Ac", "4h", 0, 0.1666, 0.5], ["Np", "2d", 0, 0.5, 0.5], ["Se", "4i", 0.2518, 0, 0.713], ["Se", "8j", 0.2313, 0.3401, 0.7141]]}}, "notes_on_the_results": {"notes": ["Through its 6 Se, Ac shares edges with 3 Ac and 3 Np. Through its 6 Se, Np shares edges with 6 Ac. That count leaves out K.", "Its gap is called direct or indirect in the zone of the magnetic cell, which is twice as large as the crystal's primitive cell and folds its bands. r²SCAN puts the filled 5f levels of neptunium too high and the empty ones too low, so the real gap may be much wider than r²SCAN's.", "Its band edges weren't searched for again with spin–orbit coupling, so its gap with that may be too wide.", "A run with spin–orbit coupling can settle in several states, so it was started both afresh and from the saved density of a run without the coupling. The start from the density gives the values with the coupling, since it ended 182 meV per Np atom below the fresh start, which had a gap of 0.92 eV. These starts can't rule out a still lower state. Each run that read the density was on the DFT code, and its time includes a repeat of the run that saved it.", "The runs that ranked the magnetic orders may have filled the f orbitals differently. Another order may be as low or lower, so the one that is given isn't established."]}, "run_times": {"relaxation_and_ground_state": ["The learned potential PET-OMat, first guess at the structure, which DFT may not use (12 atoms): 8 s on 4 vCPUs (AMD EPYC).", "r²SCAN+rVV10 single point, 7 runs (12 atoms, spin-polarised): from 62 s (24 k-points, light settings) to 10 min (3×3×3 k-mesh) on 4 vCPUs (Intel Xeon), summing to 21 min.", "r²SCAN+rVV10 single point, 8 runs (spin-polarised): from 36 s (24 atoms, 12 k-points, light settings) to 4.3 min (24 atoms, 54 k-points) on 16 vCPUs, summing to 19 min.", "r²SCAN+rVV10 relaxation (12 atoms, 3×3×3 k-mesh, spin-polarised, 6 steps): 2.0 min on 16 vCPUs (AMD EPYC).", "r²SCAN+rVV10 single point with band energies, 5 runs (24 atoms, spin-polarised): from 3.2 min (8 k-points, bands at 9 k-points) to 19 min (54 k-points, bands at 61 k-points) on 16 vCPUs (Intel Xeon), summing to 59 min.", "r²SCAN+rVV10+SOC single point with band energies, 2 runs (24 atoms, 8 k-points, bands at 9 k-points): 16 to 19 min each on 16 vCPUs.", "Together these used 32 vCPU-hours."]}}